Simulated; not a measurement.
{"formula": "Ca2FeRh2", "space_group": "Immm", "property": "orbital make-up of the electronic states", "method": {"name": "r²SCAN, with Löwdin's projections of the states", "program": "our DFT code", "known_error": "In our tests on 61 crystals, our DFT code and VASP agreed within 0.05 eV on a centre and 1 point on a share nine times in ten, but another choice of orbitals often changes a share by 10 to 60% of itself, and typically moves a centre by 0.1 eV, or by 0.3 for an early metal's d and 0.7 for a metal's p."}, "notes": ["Our DFT code projects the states on free atoms' orbitals, made orthogonal by Löwdin's method, and our own script averages over energy, so counts and shares are approximate.", "A shell's centre is the mean energy of the middle 80% of its filled states, over all its element's atoms, and its marks are the means around their 10% and 90% points. Its count includes its share of the bonds, so a formally empty shell has one too.", "Energies are from the Fermi level, and states are counted down to −12 eV. A shell may have gaps between its marks, so its centre is a mean and needn't be a level. Weight in a distant band can pull a mark far out, and the centre too.", "Densities of states are of both spins, and are converged to about 5%, except beside narrow peaks and in dips. Those at the Fermi level are averaged over about 0.1 eV, so beside a steep edge they take in its tail.", "The rest of the states lies in shells that aren't named, such as most elements' outer s, or in no orbital, as between the atoms. Most metals' empty p shells aren't projected on, so their neighbours' counts and shares take in part of that weight.", "The empty d shell of Ca is projected on for the shares, and not for the counts.", "The d shell of Ca is wide enough to take in part of the neighbours' states, so its weight at the Fermi level can be too high.", "The remaining notes are on the crystal's structure and ground state.", "r²SCAN puts the magnetic metals Cr, Fe and Co too low in energy beside many of their compounds, so one that has been made can seem unstable, most of all where that element is among its competing phases.", "A non-collinear magnetic order, of which none was calculated, may be lower.", "r²SCAN can give a metal moments that are too large, or that the real one lacks, and can choose the wrong order."], "structure": {"cell": {"a": 3.983, "b": 5.611, "c": 8.927}, "sites": [["Ca", "4i", 0, 0, 0.2932], ["Fe", "2b", 0, 0.5, 0.5], ["Rh", "4g", 0, 0.2633, 0]], "relaxed_in": "r²SCAN", "starting_structure": "a calculated one from the Alexandria database"}, "values": {"filled_shells": {"Fe 3d": {"electrons_per_atom": 6.5, "centre_eV": -3.09, "lower_mark_eV": -4.3, "upper_mark_eV": -0.7}, "Rh 4d": {"electrons_per_atom": 8.8, "centre_eV": -2.13, "lower_mark_eV": -3.6, "upper_mark_eV": -0.9}}, "states_at_the_fermi_level_per_eV_per_atom": 0.42, "mean_states_per_eV_per_atom_in_ranges_from_the_fermi_level": {"−1.5 to 0 eV": 0.89, "−0.3 to 0 eV": 0.49, "0 to 0.3 eV": 0.42, "0 to 1.5 eV": 0.65}, "shares_at_the_fermi_level_percent": {"Rh 4d": 31, "Fe 3d": 21, "Ca 3d": 16, "the rest": 31}, "states_at_the_fermi_level_per_eV_per_atom_of_its_element": {"Ca 3d": 0.17, "Fe 3d": 0.45, "Rh 4d": 0.33}}, "ground_state": {"method": "r²SCAN", "program": "our DFT code", "energy_above_hull_meV_per_atom": 19, "magnetic_order": "antiferromagnetic"}, "notes_on_the_results": {"notes": ["Within 1.5 eV of the Fermi level the density of states, per eV and atom and averaged over about 0.1 eV, is highest (1.88) at the lower end of that range. Within 1.5 eV of the Fermi level it is lowest (0.39) at +0.10 eV."]}, "run_times": {"this_property": ["Our DFT code, r²SCAN single point with density of states, 2 runs (10 atoms, 294 k-points, 1,690-point k-mesh for the density of states, spin-polarised): 61 s to 1.8 min each on 16 vCPUs (AMD EPYC).", "Of these, the runs added for the analysis of the shells (methods run: r²SCAN) used 28 vCPU-minutes.", "Of these, the runs added for the analysis of the Fermi level (methods run: r²SCAN) used 16 vCPU-minutes.", "A calculation may also rest on runs that weren't added for it."]}}